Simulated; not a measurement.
{"film": "amorphous La₂Si₂O₇", "gas": "H₂", "method": "Plane-wave PAW DFT in VASP 6.6.1, at Γ, in fixed periodic cells with one neutral molecule or atom of the gas. The learned potential PET-MAD-S 1.6, with D3, proposed the sites and paths, and chose the optimiser's steps. Any structure here was then relaxed on r²SCAN+rVV10's own forces, with a cutoff of 400 eV and VASP's standard PAW datasets for most non-metals. Those settings also gave the vibrations, and leave multiple bonds such as N₂'s about 1% too long. Energies are single points at those structures, with more accurate datasets and a cutoff of 600 eV, in r²SCAN+rVV10, rev-vdW-DF2, PBE0-D3(BJ) and r²SCAN. The last lacks long-range dispersion, and any of them may prefer another site or path than the first's. Spin is assumed to be absent. Energies have no zero-point or thermal term, unless they say so.", "cells": "The film is modelled by 6 periodic cells, with no surface, which were chosen from 8 for a low energy, a wide gap and few dangling bonds. First the learned potential PET-MAD-S 1.6 quenched them from the melt at a median of about 70 K/ps, with springs to keep hot anions from pairing. r²SCAN, in an earlier build of our DFT code, then aged each by keeping whichever of over 100 local disturbances lowered it, and r²SCAN+rVV10 relaxed it to zero stress. This case tried 5 of them, with their atoms relaxed again in VASP.", "check_against_measurements": "This case has no verdict of its own. r²SCAN+rVV10's medians, with zero-point energy, were compared with measurements by marks that were set beforehand. For He, Ne, H₂, O₂, Ar and N₂ in plain, melt-quenched amorphous SiO₂ they're 0.07 eV from silica glass's heats of solution on average, and five bind too strongly. That passes the mark of 0.1 eV, but is 64% of their mean size, so it shows little more than that they're small. SiO₂ of ordinary density that was built by bond switching does the same.", "known_errors": "These are in r²SCAN+rVV10, with percentages of the values' mean size. A case's cells scatter by 0.12 eV (33%) on average, as a standard deviation, so a median of five is itself rough. In cells of 22 films, nearly all of light elements, eight k-points, relaxing at the final settings, or single points in a second code (our DFT code) each moved the value by at most 0.006 eV (under 2%) on average, as did eight copies of the cell with one molecule, in the learned potential. A harder search from another seed found a site more than 0.05 eV lower in 1 of 30 cells, by 0.38 eV (57% of that one).", "film_alone": {"atoms_in_a_cell": {"La": 20, "O": 70, "Si": 20}, "density_g_per_cm3": 4.71, "median_gap_at_Γ_eV": {"r²SCAN+rVV10": 4.51, "rev-vdW-DF2": 3.98, "PBE0-D3(BJ)": 6.59, "r²SCAN": 4.6}}, "definitions": "A cell's energy of solution is that of moving one molecule or atom from the vacuum to the lowest site found in that cell, and is negative where it binds. The gas has to stay whole, with no new covalent bond, though it may bind to a metal's ion, and H₂O, NH₃, HF and H₂ to any cation. The potential relaxed it from dozens of starts in each cell, and r²SCAN+rVV10 from the lowest few of those. A real film also has rare sites that cells so small lack, which could hold the first of a gas more tightly. The gas's vibrations are harmonic, with the film held. One whose force constant is negative or under 0.05 eV/Å² is listed as soft, and is raised to that wherever it's used. The film's strain energy is that of its atoms as they stand, with the gas taken away, minus the relaxed film's. Two of the film's atoms count as bonded up to 0.33 Å beyond their covalent radii's sum, but not a metal to a metal, Si or Ge, nor two cations that only share an edge. A bond is listed as broken or made only if their distance also changes by more than 0.5 Å.", "cells_with_a_value": 5, "free_gas_in_r²SCAN+rVV10": {"bonds_Å": [0.742], "wavenumbers_per_cm": [4400]}, "median_energy_of_solution_eV": {"r²SCAN+rVV10": -0.09, "rev-vdW-DF2": -0.03, "PBE0-D3(BJ)": -0.1, "r²SCAN": 0.03}, "methods_with_dispersion_agree": {"on_the_sign": true, "spread_eV": 0.07, "as_a_percent_of_r²SCAN+rVV10's": 78}, "r²SCAN+rVV10's_median_with_the_gas's_zero-point_energy_eV": 0.03, "by_cell": {"cell 1": {"energy_above_the_free_gas_eV": {"r²SCAN+rVV10": -0.05, "rev-vdW-DF2": 0.02, "PBE0-D3(BJ)": -0.09, "r²SCAN": 0.07}, "r²SCAN+rVV10": {"zero-point_energy_above_the_free_gas's_eV": 0.13, "gas's_wavenumbers_per_cm": [310, 350, 420, 480, 620, 4290], "gas's_bonds_Å": [0.75], "nearest_contacts_Å": "H···O 2.25, H···O 2.38, H···O 2.46, H···O 2.60, H···O 2.66, H···O 2.71", "gas's_Bader_charge": 0.0, "from_its_centre_to_the_untouched_film's_nearest_atom_Å": 2.55, "film's_largest_move_Å": "O 0.11", "film's_strain_energy_eV": 0.03, "film's_bonds_changed": "none", "gas's_atoms_from_its_centre_Å": "H -0.23 0.27 -0.13; H 0.23 -0.27 0.13", "film's_atoms_within_4_Å_of_that_centre": "O -0.31 2.33 1.05; O 1.47 -1.49 1.54; O -2.52 0.50 0.75; O 1.56 -0.61 -2.22; O 0.20 1.70 -2.25; La -0.51 -1.91 -2.03; O -0.69 -2.73 0.50; O -2.37 1.44 -1.56; Si -3.10 0.22 -0.72; O -2.70 -1.27 -1.22; O 2.06 1.36 2.11; Si 0.43 -2.75 1.68; Si 1.57 0.92 -2.75; La 1.82 2.93 0.08; Si -1.32 1.46 -2.85; La 3.10 -2.03 -0.09; O -1.33 -0.02 -3.49; Si -3.03 0.04 2.21; La 0.04 1.62 3.39; O 3.74 0.37 0.33; O 1.59 -3.21 -1.61; O 2.77 1.83 -2.17; O -2.05 0.53 3.37"}}, "cell 2": {"energy_above_the_free_gas_eV": {"r²SCAN+rVV10": -0.09, "rev-vdW-DF2": -0.03, "PBE0-D3(BJ)": -0.1, "r²SCAN": 0.03}, "r²SCAN+rVV10": {"zero-point_energy_above_the_free_gas's_eV": 0.12, "gas's_wavenumbers_per_cm": [230, 320, 410, 460, 620, 4280], "gas's_bonds_Å": [0.75], "nearest_contacts_Å": "H···O 2.36, H···O 2.37, H···O 2.59, H···Si 2.72, H···O 2.73, H···O 2.75", "gas's_Bader_charge": -0.01, "from_its_centre_to_the_untouched_film's_nearest_atom_Å": 2.59, "film's_largest_move_Å": "O 0.11", "film's_strain_energy_eV": 0.02, "film's_bonds_changed": "none", "gas's_atoms_from_its_centre_Å": "H 0.14 0.31 0.16; H -0.14 -0.31 -0.16", "film's_atoms_within_4_Å_of_that_centre": "O 0.02 -1.06 -2.40; O 1.39 1.94 1.35; O -2.35 0.17 -1.43; O -0.21 0.63 2.85; O -0.71 2.17 -1.89; O 2.39 -1.72 0.31; O -1.42 2.21 1.39; O -0.43 -1.78 2.34; La 1.28 1.03 -2.54; Si 0.03 2.11 2.20; La 1.87 -0.57 2.45; O 2.99 0.60 -0.85; O -2.50 -2.05 0.15; La -2.39 -0.51 2.29; Si -2.26 1.75 -1.80; Si -3.25 -1.09 -0.90; Si 3.42 -0.94 -0.61; La 1.20 -3.08 -1.92"}}, "cell 3": {"energy_above_the_free_gas_eV": {"r²SCAN+rVV10": -0.24, "rev-vdW-DF2": -0.21, "PBE0-D3(BJ)": -0.26, "r²SCAN": -0.13}, "r²SCAN+rVV10": {"zero-point_energy_above_the_free_gas's_eV": 0.09, "gas's_wavenumbers_per_cm": [150, 260, 320, 430, 530, 4230], "gas's_bonds_Å": [0.754], "nearest_contacts_Å": "H···O 2.68, H···O 2.73, H···La 2.92, H···O 2.94, H···O 2.98, H···O 3.01", "gas's_Bader_charge": 0.0, "from_its_centre_to_the_untouched_film's_nearest_atom_Å": 2.95, "film's_largest_move_Å": "O 0.05", "film's_strain_energy_eV": 0.01, "film's_bonds_changed": "none", "gas's_atoms_from_its_centre_Å": "H 0.11 -0.28 0.23; H -0.11 0.28 -0.23", "film's_atoms_within_4_Å_of_that_centre": "La -2.69 -0.97 0.74; O 1.01 1.16 -2.56; O 1.31 -2.67 0.35; O -1.78 -2.34 -0.67; O 0.57 2.64 1.55; O -0.69 -0.77 -3.02; La 0.53 -2.56 -1.92; O 2.68 -0.94 1.59; O -1.45 0.00 3.00; O -1.11 3.09 -0.65; Si -0.89 3.08 0.96; O 2.92 -1.21 -1.17; Si 2.75 -1.94 0.28; O -2.17 2.22 1.53; La 0.72 1.13 3.42; Si 0.48 0.12 -3.67; O -1.30 -2.53 2.58; O -3.77 0.13 -1.05"}}, "cell 4": {"energy_above_the_free_gas_eV": {"r²SCAN+rVV10": -0.12, "rev-vdW-DF2": -0.08, "PBE0-D3(BJ)": -0.16, "r²SCAN": 0.01}, "r²SCAN+rVV10": {"zero-point_energy_above_the_free_gas's_eV": 0.1, "gas's_wavenumbers_per_cm": [170, 250, 340, 420, 470, 4300], "gas's_bonds_Å": [0.749], "nearest_contacts_Å": "H···O 2.48, H···O 2.52, H···O 2.60, H···O 2.62, H···O 2.93, H···O 2.99", "gas's_Bader_charge": -0.01, "from_its_centre_to_the_untouched_film's_nearest_atom_Å": 2.7, "film's_largest_move_Å": "O 0.09", "film's_strain_energy_eV": 0.01, "film's_bonds_changed": "none", "gas's_atoms_from_its_centre_Å": "H 0.07 -0.05 0.36; H -0.07 0.05 -0.36", "film's_atoms_within_4_Å_of_that_centre": "O -1.51 -1.80 -1.49; O 1.45 1.92 1.40; O -0.20 0.79 -2.73; O -0.07 -0.53 2.83; O -0.22 -2.97 0.42; O 2.57 -0.91 -1.47; Si -1.71 -2.61 -0.12; O -1.20 2.27 1.83; O -2.43 -1.77 1.14; O -2.41 1.59 -1.43; La 0.99 -2.60 -1.70; Si -1.11 2.05 -2.35; O -0.35 3.12 -1.35; Si 0.28 2.73 2.26; La 2.18 -0.01 2.95; La 2.35 1.21 -2.57; O 2.20 -2.43 1.86; O 2.99 2.30 -0.75; Si 2.97 2.37 0.84; Si -3.68 -0.69 1.13; O -3.89 -0.36 -0.43; La -0.24 -2.72 2.91"}}, "cell 5": {"energy_above_the_free_gas_eV": {"r²SCAN+rVV10": 0.08, "rev-vdW-DF2": 0.15, "PBE0-D3(BJ)": 0.01, "r²SCAN": 0.2}, "r²SCAN+rVV10": {"zero-point_energy_above_the_free_gas's_eV": 0.13, "gas's_wavenumbers_per_cm": [260, 400, 420, 550, 590, 4310], "gas's_bonds_Å": [0.748], "nearest_contacts_Å": "H···O 2.21, H···O 2.24, H···O 2.53, H···O 2.57, H···Si 2.66, H···Si 2.76", "gas's_Bader_charge": -0.02, "from_its_centre_to_the_untouched_film's_nearest_atom_Å": 2.39, "film's_largest_move_Å": "O 0.26", "film's_strain_energy_eV": 0.06, "film's_bonds_changed": "none", "gas's_atoms_from_its_centre_Å": "H 0.05 0.15 0.34; H -0.05 -0.15 -0.34", "film's_atoms_within_4_Å_of_that_centre": "O 0.25 1.81 1.78; O -0.02 -0.07 -2.58; O 0.17 -1.90 1.83; Si 0.89 -2.49 0.49; O -2.29 0.69 -1.29; O 2.54 1.10 -0.39; O 2.28 -1.58 0.40; O 0.20 -2.86 -0.86; Si -1.63 0.03 -2.60; O -2.38 -1.26 1.59; Si 3.18 -0.16 0.32; Si -1.22 -1.59 2.65; Si -0.51 3.13 1.16; La -3.26 0.74 0.89; O -1.97 2.89 0.49; O 0.61 3.77 0.18; La 2.50 2.79 1.31"}}}, "run_times": ["r²SCAN+rVV10 relaxation and vibrations of the free gas, in VASP (2 atoms): 198 s on 16 vCPUs (AMD EPYC).", "single points in r²SCAN+rVV10, then rev-vdW-DF2, then r²SCAN, then PBE0-D3(BJ), in VASP, 16 runs (2 to 112 atoms): 162 to 8,313 s each on 16 vCPUs (AMD EPYC, Intel Xeon).", "r²SCAN+rVV10 relaxation of the film alone, in VASP, 10 runs (110 atoms): 386 to 2,572 s each on 16 vCPUs (AMD EPYC, Intel Xeon).", "the search for sites and paths with the learned potential PET-MAD-S 1.6, 5 runs (112 atoms): 4,446 to 10,409 s each on 16 vCPUs (AMD EPYC).", "r²SCAN+rVV10 relaxation of the gas at a site, in VASP, 19 runs (112 atoms): 351 to 7,282 s each on 16 vCPUs (AMD EPYC, Intel Xeon).", "r²SCAN+rVV10 search for the saddle at a top, in VASP, 34 runs (112 atoms): 602 to 21,123 s each on 16 vCPUs (AMD EPYC, Intel Xeon).", "r²SCAN+rVV10 relaxations from both sides of the highest top, in VASP, 5 runs (112 atoms): 2,379 to 11,796 s each on 16 vCPUs (AMD EPYC, Intel Xeon).", "single points in r²SCAN+rVV10, in VASP, 10 runs (110 atoms): 648 to 2,967 s each on 16 vCPUs (AMD EPYC, Intel Xeon).", "r²SCAN+rVV10 vibrations of the gas in the held film, in VASP, 10 runs (112 atoms): 1,445 to 3,026 s each on 16 vCPUs (AMD EPYC, Intel Xeon)."]}